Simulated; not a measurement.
{"formula": "LaGdCu2O2S2", "space_group": "P4mm", "property": "relaxed structure and formation energy", "method": {"name": "r²SCAN", "program": "dft", "known_error": "On compounds other than oxides and halides in our tests, it missed measured formation enthalpies by 0.06 eV per atom and volumes by 1.6% on average. Its competing phases and elements may have used any of our builds. Put on one zero, their energies agreed within 0.13 meV per atom in nine of ten, but about one magnetic run in fifty ended in another state."}, "notes": ["A learned potential took the relaxation's first steps, and DFT finished it. No distortion of lower symmetry was looked for, except any that an order of spins or orbitals brings, so the crystal may be unstable against one.", "The hull is built from a list of measured and predicted phases of these elements, in the same method. Most of those were relaxed by a learned potential and then loosely by DFT, which in a few left the potential's cell as it was.", "In our tests the cohesive energies of 22 transition metals missed by 0.4 eV per atom on average, and a compound carries its elements' errors in proportion.", "A label such as S1 counts that element's sites, in the structure's order.", "Our list of phases has no other structure of this formula, so none was compared.", "r²SCAN binds monovalent Cu in oxides too weakly against divalent Cu and the metal, by about 0.1 eV for each Cu atom in our test against measurement. So it makes Cu₂O unstable against CuO and Cu, though the real one is stable.", "Its gap is called direct or indirect in the zone of the magnetic cell, which is twice as large as the crystal's primitive cell and folds its bands.", "The gap in r²SCAN is typically 20 to 30% too narrow, by our tests.", "r²SCAN can choose the wrong magnetic order, or give one to a crystal that really has none."], "values": {"formation_energy_eV_per_atom": -2.23, "energy_above_hull_meV_per_atom": 15, "cohesive_energy_eV_per_atom": 5.65, "band_gap_eV": 2.01, "gap_is_direct": true, "least_direct_gap_eV": 2.01, "density_g_per_cm3": 6.66, "volume_Å3_per_atom": 16.18, "magnetic_order": "antiferromagnetic", "kind_of_order_is_decided_in_this_method": true, "net_moment_μB_per_formula_unit": 0.0, "dimensions_of_bonding": 3, "is_polar": true, "nearest_neighbours_Å": {"Gd–O": 2.26, "La–O": 2.35, "Cu–S": 2.38}, "neighbours": {"La": "4 O at 2.35 Å and 4 S at 3.21 Å", "Gd": "4 O at 2.26 Å and 4 S at 3.20 Å", "Cu": "4 S (2 at 2.38 and 2 at 2.42 Å) and 4 Cu at 2.77 Å [CuS₄ tetrahedron]", "O": "2 Gd at 2.26 Å and 2 La at 2.35 Å", "S1": "4 Cu at 2.38 Å and 4 Gd at 3.20 Å", "S2": "4 Cu at 2.42 Å and 4 La at 3.21 Å"}, "shortest_distances_of_other_pairs_Å": {"Gd–Cu": 3.55, "La–Cu": 3.62, "La–Gd": 3.69, "La–La": 3.91, "Gd–Gd": 3.91}, "lowest_mixture_of_other_formulas": [{"formula": "LaCuOS", "space_group": "P4/nmm", "share_of_atoms": 0.5, "formation_energy_eV_per_atom": -2.268, "structure_is_from": "the Materials Project"}, {"formula": "Gd2O2S", "space_group": "P-3m1", "share_of_atoms": 0.312, "formation_energy_eV_per_atom": -3.422, "structure_is_from": "the Materials Project"}, {"formula": "Cu3S2", "space_group": "P-42_1m", "share_of_atoms": 0.156, "formation_energy_eV_per_atom": -0.267, "structure_is_by_analogy": true}, {"formula": "Cu", "share_of_atoms": 0.031}], "energy_above_that_mixture_meV_per_atom": 15}, "structure": {"cell": {"a": 3.913, "c": 8.454}, "sites": [["La", "1a", 0, 0, 0], ["Gd", "1b", 0.5, 0.5, 0.2896], ["Cu", "2c", 0.5, 0, 0.6402], ["O", "2c", 0.5, 0, 0.1549], ["S", "1a", 0, 0, 0.4798], ["S", "1b", 0.5, 0.5, 0.808]], "relaxed_in": "r²SCAN", "before_relaxation": {"source": "a calculated one from the Open Quantum Materials Database", "space_group": "P4mm", "cell": {"a": 3.911, "c": 8.43}, "sites": [["La", "1a", 0, 0, 0], ["Gd", "1b", 0.5, 0.5, 0.2893], ["Cu", "2c", 0.5, 0, 0.6429], ["O", "2c", 0.5, 0, 0.1547], ["S", "1a", 0, 0, 0.4792], ["S", "1b", 0.5, 0.5, 0.8115]]}}, "notes_on_the_results": {"notes": ["Through its 4 O and 4 S, La shares faces with 4 La, edges with 4 Gd and 4 Cu, and corners with 4 La and 8 Cu. Through its 4 O and 4 S, Gd shares faces with 4 Gd, edges with 4 La and 4 Cu, and corners with 4 Gd and 8 Cu. Through its 4 S, Cu shares edges with 2 La, 2 Gd and 4 Cu, and corners with 4 La, 4 Gd and 4 Cu (Cu–S–Cu 108 to 111°).", "The formation energy is relative to double hcp La, ferromagnetic hcp Gd, fcc Cu, O₂ molecules and orthorhombic S₈."]}, "run_times": {"relaxation_and_ground_state": ["The learned potential PET-OMat, first guess at the structure, which DFT may not use (8 atoms): 13 s on 4 vCPUs (Intel Xeon).", "r²SCAN single point, 11 runs (spin-polarised): from 13 s (8 atoms, 75 k-points, light settings) to 73 s (16 atoms, 150 k-points) on 4 vCPUs (Intel Xeon), summing to 5.1 min.", "r²SCAN relaxation (8 atoms, 64 k-points, spin-polarised, 6 steps): 30 s on 4 vCPUs (Intel Xeon).", "r²SCAN single point with band energies (16 atoms, 150 k-points, bands at 43 k-points, spin-polarised): 19 s on 16 vCPUs (AMD EPYC).", "r²SCAN single point with band energies (16 atoms, 150 k-points, bands at 3 k-points, spin-polarised): 67 s on 4 vCPUs (Intel Xeon).", "Together these used 33 vCPU-minutes."]}}